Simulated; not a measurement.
{"formula": "PtC6N4H12Cl2", "space_group": "P-1", "property": "refractive index and optical absorption", "method": {"name": "r²SCAN+rVV10 by independent particles, moved to HSE06's gap, without excitons, local fields, phonons or spin–orbit coupling", "program": "dft", "known_error": "In our tests on three crystals of molecules or rare-gas atoms the refractive index was 6 to 9% too high, partly because their relaxed cells are denser than the measured ones."}, "notes": ["If p, d or f levels of Pt form a band edge, spin–orbit coupling mixes them, which can brighten a weak or forbidden transition, though not one that parity forbids, and can shrink the spread between polarisations.", "If this gap lies between the filled and the empty d levels of Pt, excitations within that shell can absorb light far below it.", "The onsets rest on HSE06's gap, which is too narrow in such crystals, and leave out excitons, which lower a real edge and so take back much of that error, or reverse it. In our two tests, that gap lay 0.3 and 0.4 eV above the measured edge of absorption.", "Coordinates of k are in the reciprocal axes of the conventional cell.", "The remaining notes are on the crystal's structure and ground state.", "In a crystal of molecules, the gap in r²SCAN+rVV10 was typically 35 to 45% narrower than by G₀W₀ in our tests."], "caution": "Some of these results are doubtful; see the notes after them.", "values": {"refractive_index_at_long_wavelengths": 1.76, "electronic_permittivity": 3.08, "refractive_index_at_589_nm": 1.79, "refractive_index_at_589_nm_by_polarisation": {"at 43° from a": 1.61, "at 30° from b": 1.76, "at 37° from c": 1.98}, "birefringence_at_long_wavelengths": 0.337, "birefringence_at_589_nm": 0.367, "abbe_number": 33, "onset_of_direct_absorption_at_1_per_μm_eV": 4.52, "onset_above_band_gap_eV": 0.15, "onset_of_direct_absorption_at_10_per_μm_eV": 5.28, "direct_absorption_at_589_nm_per_μm": 0, "efficiency_of_an_ideal_solar_cell_0.5_μm_thick_by_direct_absorption_percent": 0.0}, "structure": {"cell": {"a": 5.398, "b": 7.2, "c": 7.605, "alpha": 115.34, "beta": 91.81, "gamma": 93.73}, "sites": [["Pt", "1a", 0, 0, 0], ["C", "2i", 0.3111, 0.1831, 0.7674], ["C", "2i", 0.3111, 0.2122, 0.4682], ["C", "2i", 0.3283, 0.6331, 0.281], ["N", "2i", 0.189, 0.1299, 0.8632], ["N", "2i", 0.4391, 0.2324, 0.6497], ["H", "2i", 0.2238, 0.3527, 0.4908], ["H", "2i", 0.2417, 0.6498, 0.1579], ["H", "2i", 0.1699, 0.0823, 0.417], ["H", "2i", 0.2059, 0.6799, 0.4013], ["H", "2i", 0.3642, 0.4723, 0.2367], ["H", "2i", 0.448, 0.1833, 0.359], ["Cl", "2i", 0.1844, 0.6995, 0.8286]], "relaxed_in": "r²SCAN+rVV10", "starting_structure": "a measured one from the Crystallography Open Database"}, "ground_state": {"method": "r²SCAN+rVV10", "program": "dft", "energy_above_hull_meV_per_atom": 294, "magnetic_order": "none"}, "notes_on_the_results": {"notes": ["Every transition is moved up by 1.28 eV, which makes the least direct gap 4.45 eV, as in HSE06. The band gap in HSE06 is 4.36 eV, and without phonons nothing is absorbed between the two.", "The transition across r²SCAN+rVV10's least direct gap, at a point near k = (0.12, 0.3, −0.34), is weak: its Kane energy 2|p|²/m is 0.02 eV, as a mean over polarisations. The first transition at that point whose mean Kane energy is 1 eV or more lies 2.04 eV higher.", "Some polarisation reaches 1 per μm at 4.46 eV, but from 4.76 to 4.98 eV none does, and only at 5.31 eV do they all. The first polarisation lies at 23° from b and the last at 46° from a, 81° apart. In between, the strongest absorption falls back to 0.00 per μm, at 4.90 eV.", "Up to 11 eV, the mean ε₂, smoothed by 0.1 eV, has 5 peaks, of which the lowest in energy and the most prominent are 0.84 at 5.5 eV, 4.4 at 6.3 eV, 7.9 at 7.1 eV and 2.6 at 10.3 eV.", "Spin–orbit coupling, which is left out, narrows the least direct gap by 0.08 eV, and may move the onsets by as much.", "A weaker band lies below the main absorption, and the onset at 1 per μm may be either's."]}, "run_times": {"this_property": ["HSE06 single point with band energies (25 atoms, 24 k-points, bands at 9 k-points): 19 s on 16 vCPUs (Intel Xeon).", "r²SCAN+rVV10 single point with independent-particle optics (25 atoms, 72 k-points, 36-point k-mesh for the optics, 113 bands, k·p interpolation between the k-points): 18 s on 16 vCPUs (Intel Xeon).", "r²SCAN+rVV10 single point with independent-particle optics (25 atoms, 72 k-points, 1 k-point for the optics, 42 empty bands): 18 s on 16 vCPUs (Intel Xeon).", "Together these used 15 vCPU-minutes."]}}